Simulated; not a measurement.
{"formula": "K3TlAc2O6", "space_group": "C2/m", "property": "relaxed structure and formation energy", "method": {"name": "r²SCAN", "program": "dft", "known_error": "On oxides and halides in our tests, it missed measured formation enthalpies by 0.07 eV per atom and volumes by 1% on average."}, "notes": ["A learned potential took the relaxation's first steps, and DFT finished it. No distortion of lower symmetry was looked for, except any that an order of spins or orbitals brings, so the crystal may be unstable against one.", "The values with spin–orbit coupling rest on a further run, with no atom moved. All the others leave it out.", "The hull is built from a list of measured and predicted phases of these elements, in the same method. Most of those were relaxed by a learned potential and then loosely by DFT, which in a few left the potential's cell as it was.", "Without spin–orbit coupling, which lowers free atoms of Tl, Pb, Bi and Po, the cohesive energy is too high.", "A label such as K1 counts that element's sites, in the structure's order.", "The formation energy is relative to bcc K, hcp Tl, fcc Ac and O₂ molecules.", "Our list of phases has no other structure of this formula, so none was compared.", "Actinium has no stable isotope, so this crystal is radioactive.", "The gap in r²SCAN is typically 20 to 30% too narrow, by our tests.", "With spin–orbit coupling a gap in r²SCAN is usually too narrow, so it needn't be nearer the real one than the gap without."], "values": {"formation_energy_eV_per_atom": -2.196, "energy_above_hull_meV_per_atom": 48, "cohesive_energy_eV_per_atom": 4.59, "band_gap_eV": 1.92, "gap_is_direct": false, "least_direct_gap_eV": 1.98, "density_g_per_cm3": 6.46, "volume_Å3_per_atom": 18.66, "magnetic_order": "none", "formation_energy_with_spin_orbit_eV_per_atom": -2.188, "band_gap_with_spin_orbit_eV": 1.78, "least_direct_gap_with_spin_orbit_eV": 1.78, "dimensions_of_bonding": 3, "is_polar": false, "nearest_neighbours_Å": {"Tl–O": 2.39, "Ac–O": 2.53, "K–O": 2.75}, "neighbours": {"K1": "6 O (4 at 2.81 and 2 at 2.91 Å) [KO₆ octahedron, angles 78 to 102°]", "K2": "6 O (2 at 2.75, 2 at 2.79 and 2 at 3.01 Å) [KO₆ octahedron, angles 79 to 102°]", "Tl": "6 O (2 at 2.39 and 4 at 2.40 Å) [TlO₆ octahedron, angles 85 to 95°]", "Ac": "6 O at 2.53 Å [AcO₆ octahedron, angles 80 to 97°]", "O1": "1 Tl at 2.39 Å, 2 Ac at 2.53 Å and 3 K (2 at 2.75 and 1 at 2.91 Å)", "O2": "1 Tl at 2.40 Å, 2 Ac at 2.53 Å and 3 K (1 at 2.79, 1 at 2.81 and 1 at 3.01 Å)"}, "shortest_distances_of_other_pairs_Å": {"K–K": 3.47, "Ac–Ac": 3.69, "Tl–Ac": 3.7, "K–Tl": 3.74, "K–Ac": 3.8}, "lowest_mixture_of_other_formulas": [{"formula": "KAcO2", "space_group": "R-3m", "share_of_atoms": 0.667, "formation_energy_eV_per_atom": -2.775, "structure_is_by_analogy": true}, {"formula": "KTlO2", "space_group": "R-3m", "share_of_atoms": 0.333, "formation_energy_eV_per_atom": -1.182, "structure_is_from": "the Materials Project"}], "energy_above_that_mixture_meV_per_atom": 48}, "structure": {"cell": {"a": 6.41, "b": 11.115, "c": 6.627, "beta": 108.45}, "sites": [["K", "2a", 0, 0, 0], ["K", "4g", 0, 0.344, 0], ["Tl", "2d", 0, 0.5, 0.5], ["Ac", "4h", 0, 0.1673, 0.5], ["O", "4i", 0.2473, 0, 0.6995], ["O", "8j", 0.225, 0.3416, 0.702]], "relaxed_in": "r²SCAN", "before_relaxation": {"source": "a calculated one from the Alexandria database", "space_group": "C2/m", "cell": {"a": 6.46, "b": 11.209, "c": 6.717, "beta": 108.32}, "sites": [["K", "2a", 0, 0, 0], ["K", "4g", 0, 0.3434, 0], ["Tl", "2d", 0, 0.5, 0.5], ["Ac", "4h", 0, 0.1673, 0.5], ["O", "4i", 0.2438, 0, 0.6986], ["O", "8j", 0.2272, 0.3392, 0.7011]]}}, "notes_on_the_results": {"notes": ["Through its 6 O, Tl shares edges with 6 Ac. Through its 6 O, Ac shares edges with 3 Tl and 3 Ac. That count leaves out K.", "No moments survive from a start with parallel spins.", "The band gap is indirect, from a point near k = (0.45, 0, −0.55) to Γ. The least direct gap lies at Γ. Here k is in the reciprocal axes of the conventional cell."]}, "run_times": {"relaxation_and_ground_state": ["The learned potential PET-MAD, first guess at the structure, which DFT may not use (12 atoms): 10 s on 4 vCPUs (AMD EPYC).", "r²SCAN single point, 3 runs (12 atoms): from 7 s (3×3×3 k-mesh) to 48 s (192 k-points) on 4 vCPUs (Intel Xeon), summing to 1.7 min.", "r²SCAN relaxation (12 atoms, 36 k-points, 7 steps): 99 s on 4 vCPUs (Intel Xeon).", "r²SCAN single point with band energies (12 atoms, 36 k-points, bands at 119 k-points): 24 s on 16 vCPUs (Intel Xeon).", "r²SCAN single point with band energies, 2 runs (12 atoms, 36 k-points): 20 s (bands at 17 k-points) and 30 s (bands at 41 k-points) on 4 vCPUs (Intel Xeon).", "r²SCAN+SOC single point with band energies, 2 runs (12 atoms, 3×3×3 k-mesh): 30 s (bands at 13 k-points) and 7.0 min (with a search for the band edges over many further k-points) on 16 vCPUs (Intel Xeon).", "Together these used 2.4 vCPU-hours."]}}